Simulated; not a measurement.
{"formula": "LaMnInSe3", "space_group": "Cmcm", "property": "magnetocrystalline anisotropy and orbital moments", "method": {"name": "r²SCAN with spin–orbit coupling, in the projected form, by second variation", "program": "dft", "known_error": "On insulators with first-row d³ or high-spin d⁵ ions in our tests, it missed the measured anisotropy by up to 0.35 meV per magnetic atom. On eight of those in the DFT code, second variation missed by up to 0.13 meV, which was half of that crystal's measured value, and gave the wrong sign for one with a tiny anisotropy. r²SCAN has no unique form for spins that can tilt. On 60 random magnets with small cells, in the DFT code but with older PAW data and coarser k-meshes, the spin–orbit part in its multicollinear form, which we trust less, differed from the projected form's by a median of 21%, and had the other sign for 6. In the projected form, second variation came within 10% of self-consistent runs for 56 of the 58 of those that had both."}, "notes": ["In the calculated order, spins are opposed in all of the Mn–Mn pairs at 4.31 Å and in none at 5.92 Å. The real crystal's pattern can be another.", "The anisotropy is for 0 K, and includes the dipolar energy. We haven't tested the orbital moments against measurements.", "The remaining notes are on the crystal's structure and ground state.", "Without a U, the gap in r²SCAN+rVV10 of a compound with moments on an open d shell can be several times too narrow.", "r²SCAN+rVV10 can choose the wrong magnetic order, or give one to a crystal that really has none."], "values": {"anisotropy_constant_MJ_per_m3": 0.093, "anisotropy_energy_meV_per_magnetic_atom": 0.1, "easy_axis": "[0.08 1 0]", "hard_axis": "c", "direction_is_clear_of_the_known_error": false, "orbital_moments_μB": {"spins along [0.08 1 0]": {"Mn": 0.02}, "spins along [1 −0.01 0]": {"Mn": 0.018}}}, "structure": {"cell": {"a": 4.315, "b": 13.798, "c": 11.635}, "sites": [["La", "4a", 0, 0, 0], ["Mn", "4c", 0, 0.4606, 0.25], ["In", "4c", 0, 0.7517, 0.25], ["Se", "4c", 0, 0.0638, 0.25], ["Se", "8f", 0, 0.3616, 0.0713]], "relaxed_in": "r²SCAN+rVV10", "starting_structure": "a calculated one from the Open Quantum Materials Database"}, "ground_state": {"method": "r²SCAN+rVV10", "program": "dft", "energy_above_hull_meV_per_atom": 118, "magnetic_order": "antiferromagnetic"}, "notes_on_the_results": {"notes": ["Spin–orbit coupling is added to the collinear state by second variation. In r²SCAN the spin moments within atomic spheres are Mn ±4.14 μB. Without spin–orbit coupling, and on a rough k-mesh, the gap is about 1.6 eV.", "The easiest direction comes out as [0.08 1 0]. Spins along [1 −0.01 0] cost 0.100 meV per magnetic atom more, and along c, the hardest, 0.209. The barrier between the first two is K = 0.093 MJ/m³, to within about 0.001 from the k-points and their smearing. In our tests on insulators semilocal functionals have missed by as much as this K, so which direction is easiest is in some doubt. The order has less symmetry than the crystal, and this is for the domain whose spins are reversed by the shortest step along [1 −1 0] and kept by that along [110].", "In meV per magnetic atom, the energy along [1 −0.01 0] less that along [0.08 1 0] is made of +0.058 from spin–orbit coupling in second variation and +0.042 from the dipolar fields between the atoms (without a sample's shape). Half the change in each element's spin–orbit energy is La +0.000, Mn +0.032, In −0.003, Se +0.028. That splits what two elements cause together equally between them, and would add up to the first part if second order were exact.", "Orbital moments are means over a site's atoms, projected on orthogonalised (Löwdin) atomic orbitals, in second variation, and positive where parallel to the atom's spin.", "The dipolar part is summed over the spin density of the run without spin–orbit coupling. It leaves out each atom's field on itself, taking an atom to be all the points that lie nearest to it. With touching spheres as the atoms, it would be +0.044 meV per magnetic atom, in place of +0.042.", "In its projected form, r²SCAN sees the spin density only along the direction that is being tested, so a tilt of the spins away from that direction has no exchange field.", "The finest k-mesh has 96 points, with a smearing of 0.05 eV. The directions are compared by their free energies at that smearing. The PAW data and the cutoff, of 528 eV, are the defaults of the DFT code."]}, "run_times": {"this_property": ["r²SCAN single point (24 atoms, 12 k-points, spin-polarised): 52 s on 8 vCPUs (Intel Xeon).", "NumPy and SciPy, dipolar sum over the spin density: 30 s on 8 vCPUs (Intel Xeon).", "r²SCAN single point with force-theorem magnetic anisotropy, continued from the converged state, 2 runs (24 atoms, 12 k-points, spin-polarised): 2.7 min and 7.0 min (96-point k-mesh for the non-self-consistent bands) on 8 vCPUs (Intel Xeon).", "Together these used 88 vCPU-minutes."]}}